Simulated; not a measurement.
{"formula": "Tl2Cr2O7", "space_group": "P-1", "property": "barrier to an ion's migration", "of": {"ion": "Tl", "charge": 1, "mechanism": "vacancy", "path": "the easiest"}, "method": {"name": "r²SCAN in a supercell, on paths from nudged elastic bands in the learned potential PET-MAD", "program": "The DFT code, with UPET 0.3.1 and ASE 3.30 for the paths", "known_error": "For vacancies of singly charged cations in eleven crystals in our tests, plain r²SCAN missed measured barriers by 0.1 eV on average, and at worst by 0.3 eV."}, "notes": ["The barrier is the least energy, above the lowest form of one isolated vacancy, at which the hops that were found join into an endless path. The energy to make the vacancy, its binding to other defects, and zero-point motion are left out.", "The supercell has 88 atoms and repeats every 10.7 Å, with the crystal's lattice held. The vacancy is made by removing Tl⁺, against a uniform background charge, so no polaron goes with it.", "The potential's own figures and the size corrections come from structures that the learned potential PET-MAD relaxed and DFT didn't. The potential was trained on r²SCAN, and has no notion of charge.", "Each energy has its own size correction, for the strain between the defect and its periodic copies, which the potential finds in a cell of 264 atoms.", "An element's sites are numbered in the order in which the structure lists them.", "The search follows a limited number of forms and hops, and can miss a lower path.", "Fixed settings of the search for hops, unless a run says otherwise: BFGS relaxes the defect's forms to 0.015 eV/Å or for 150 steps, whichever comes first. Each hop is first relaxed halfway along, in up to 5 of the roomiest ways past the atoms in between. Only hops that may bear on a barrier, and a few more, get a band, by one of those ways. Another way gets one only if its middle lies below that band's top, so a lower way can be missed. A band starts with 5 to 9 images between its ends, and has springs of 1 eV/Å² and the improved tangent. FIRE moves it to 0.3 eV/Å or for 25 steps, and then, with its top image climbing and looser limits for the others, to 0.04 eV/Å or for 80 steps. A band that passes a resting place is split there. A top image that hasn't settled is then moved on its own, by BFGS. A hop is given up if its ends relax to other places, if over 0.12 eV/Å is left on its top image, or if an atom jumps over 2.2 Å between images. In a larger cell BFGS relaxes each form and saddle to 0.01 eV/Å or for 110 steps, with a saddle kept from moving along its unstable mode, or along its band if none is found. It counts as lost there if its fastest atom's distance to one of its 4 nearest neighbours changes by over 0.3 Å. Any band still running 120 minutes into the search is stopped, and so is any relaxation at 180 minutes.", "Fixed settings of the denser bands in PET-MAD: up to 12 hops that still have no saddle, and may decide the easiest path or the barrier that was asked for, get such bands from two starts, and keep the lower. Those have 7 to 35 images between their ends, whatever number the run has set, and springs of 5 eV/Å². FIRE moves them whole for up to 250 steps, and only then do their top images climb, by BFGS. They are given up 220 minutes into the search, and in this potential the search's other two limits on time are 180 minutes longer than usual.", "Fixed settings of DFT's correction of a hop: it takes up to 10 quasi-Newton steps, which start from the potential's force constants and move no atom over 0.2 Å. They end once the next is predicted to change the energy by under 0.02 eV, or 0.06 after the last that is allowed, and that change is added. A saddle whose first forces reach 0.15 eV/Å (rms) is also tested by a step off it, if any step is left.", "The values leave out spin–orbit coupling.", "The remaining notes are on the crystal's structure and ground state.", "The gap in r²SCAN is typically 20 to 30% too narrow, by our tests."], "values": {"barrier_eV": 0.52, "path_crosses_the_crystal": "along c", "hops_calculated_in_DFT": [{"between": "Tl1 and Tl1", "length_Å": 4.19, "direction": "along [102]", "saddle_above_the_lowest_form_eV": 0.44}, {"between": "Tl1 and Tl1", "length_Å": 4.24, "direction": "along [1 0 −2]", "saddle_above_the_lowest_form_eV": 0.52}, {"between": "Tl1 and Tl2", "length_Å": 4.41, "saddle_above_the_lowest_form_eV": 0.61}, {"between": "Tl2 and Tl2", "length_Å": 5.23, "saddle_above_the_lowest_form_eV": 0.73}], "energy_above_the_lowest_form_eV": {"Tl1": 0.0, "Tl2": 0.02}, "neighbours_of_the_moving_ion": {"at_the_limiting_saddle": "4 O at 2.54 to 2.83 Å, 2 more O at 3.49 Å and 4 Cr at 3.71 to 4.27 Å", "nearest_other_atom_there": "O at 3.75 Å", "nearest_O_there_had_they_not_moved": "1.97 to 2.77 Å", "nearest_O_when_it_is_on_its_lattice_site": "7 at 2.78 to 3.07 Å"}, "size_correction_in_the_barrier_eV": -0.02, "by_the_learned_potential_alone": {"barrier_eV": 0.52, "energies_along_the_limiting_hop_without_size_correction_eV": [0.0, 0.07, 0.21, 0.43, 0.54, 0.4, 0.19, 0.07, 0.01], "limiting_hop_bows_by_Å": 0.1}}, "structure": {"cell": {"a": 7.302, "b": 7.454, "c": 7.689, "alpha": 109.15, "beta": 91.57, "gamma": 109.14}, "sites": [["Tl", "2i", 0.1204, 0.0077, 0.2539], ["Tl", "2i", 0.3098, 0.5848, 0.7331], ["Cr", "2i", 0.1973, 0.5149, 0.247], ["Cr", "2i", 0.4205, 0.1243, 0.7785], ["O", "2i", 0.025, 0.3291, 0.0949], ["O", "2i", 0.1006, 0.6575, 0.3887], ["O", "2i", 0.2652, 0.1551, 0.6473], ["O", "2i", 0.3117, 0.425, 0.3618], ["O", "2i", 0.3249, 0.0871, 0.9549], ["O", "2i", 0.365, 0.6533, 0.1344], ["O", "2i", 0.4816, 0.9338, 0.6656]], "relaxed_in": "r²SCAN", "starting_structure": "a measured one from the Crystallography Open Database"}, "ground_state": {"method": "r²SCAN", "program": "dft", "energy_above_hull_meV_per_atom": 0, "magnetic_order": "none"}, "notes_on_the_results": {"notes": ["As the potential relaxes it, without DFT, the vacancy is lowest at Tl1. It is 0.02 eV higher at Tl2.", "For the other form, DFT's energy is that of a structure which the potential relaxed and DFT didn't, since DFT's forces on it were already small.", "On the potential's vacancy and saddle, r²SCAN found forces of 0.09 eV/Å (rms). Relaxing them in r²SCAN moved atoms by up to 0.09 Å. That took 1 step for the vacancy and 1 step for the saddle.", "Of 14 candidate hops, the potential has a finished band for 9. With no correction for the cell's size, it has the limiting hop's top at 0.54 eV. The lowest hops that this calculation left to the potential are one from Tl2 to Tl2, of 4.69 Å, with its top at 0.74 eV; one from Tl1 to Tl2, of 4.25 Å, at 0.84 eV; one from Tl1 to Tl2, of 4.54 Å, at 0.90 eV. Those with no finished band include one from Tl1 to Tl2, of 5.97 Å, whose roughly relaxed middle lies at 1.30 eV.", "By the potential alone, on structures that it relaxed and with its size corrections, joining hops into one network in the bc plane takes 0.12 eV more than its own easiest path.", "Joining hops into one network in all three directions takes 0.82 eV, by a calculation that rests partly on structures which only the potential relaxed.", "In the supercell the potential has 0.54 eV for the saddle that limits its own easiest path, and on the same structures, with no atom moved, a second potential, PET-OMat, has 0.55 eV."]}, "run_times": {"this_property": ["The learned potential PET-MAD, relaxations and nudged elastic bands for a vacancy's hops, then single points of the smaller cell in PET-OMat (87 atoms, at least 9 paths, minima and saddles relaxed again with 263 atoms): 17 min on 16 vCPUs (AMD EPYC).", "The learned potential PET-MAD, finite-difference Hessian to precondition DFT's steps, 6 runs (87 atoms): 81 s to 1.9 min each on 4 vCPUs (AMD EPYC), summing to 9.3 min.", "r²SCAN single point, 13 runs (87 atoms, 1 k-point, charged cell): 27 to 46 s each on 4 vCPUs (AMD EPYC), summing to 7.5 min.", "Together these used 5.6 vCPU-hours."]}}